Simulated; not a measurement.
{"formula": "LiCl", "space_group": "Fm-3m", "property": "the optical frequencies, with the atoms that move in each", "method": {"name": "lattice dynamics at Γ, starting from the crystal as relaxed in rVV10", "program": "VASP 6.6.1", "run_in": "rVV10", "as_run": ["VASP calculated the vibrations at Γ from displacements in rVV10, for the relaxed crystal."], "in_general": "The harmonic frequencies at the zone centre of the primitive cell are calculated in the ground state's own method and magnetic order, for a metal or an insulator. They leave out the longitudinal shift, anharmonicity and the rest of the zone, so they can't show that a crystal is stable. Against 15 or more crystals' measurements, r²SCAN's and HSE06's highest frequency was typically 2 or 3% off, more if soft. Our DFT code gives the force constants, or VASP the forces on displaced atoms, from which our own scripts take them. The scripts impose the crystal's symmetry and the acoustic sum rule, and find the modes."}, "notes": ["VASP calculated the vibrations at Γ from displacements in rVV10, for the relaxed crystal."], "values": {"lowest_optical_vibration_at_Γ_in_cm⁻¹": 188, "highest_vibration_at_Γ_without_the_longitudinal_shift_in_cm⁻¹": 188}, "structure": {"cell": {"a": 5.109}, "sites": [["Li", "4a", 0, 0, 0], ["Cl", "4b", 0.5, 0.5, 0.5]], "relaxed_in": "rVV10", "starting_structure": "a measured one from the Crystallography Open Database"}, "notes_on_the_results": {"notes": ["Optical vibrations at Γ in cm⁻¹: 188 (×3). Its kinetic energy is 84% Li and 16% Cl. In a polar crystal these are the transverse frequencies.", "Each element's frequency in cm⁻¹, if one of its atoms moved in every primitive cell, all in step, with the other atoms held, as a root mean square over sites and directions: Li 172 and Cl 76. That leaves out the forces between an atom and its own copies, the nearest 3.6 Å away, so an atom that moved alone could be far faster. The root mean square of all the frequencies at Γ, with the three acoustic ones as zero, is 133 cm⁻¹."]}, "run_times": {"this_calculation": ["VASP, rVV10 forces in one displaced cell for Γ phonons, 2 runs (2 atoms, 7×7×7 k-mesh): 12 s each on 16 vCPUs (Intel Xeon)."]}}